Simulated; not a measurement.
{"title": "the first reaction of F• near the Si–Si back bond of (*Ge)(*Si)SiF₂, on Si(100)-(2×1), with one F on each dimer atom (after 1 F₂)", "sort": "an etchant's first reaction at a bond", "process": "chemical etching, by neutral molecules or atoms in a vacuum, with no ions, light or solvent", "equation": "the surface + F(g) → F (on its neighbour Si41), with the surface's Si37–Si41 parted", "notation": "A star marks an atom that is bound to the rest of the solid, a dot a dangling bond, and (g) one molecule or atom in the gas.", "surface": "Si(100)-(2×1), with one F on each dimer atom. Ge took the place of one of the Si atoms that bind the reacting atom to the solid. The surface had already been through (*Ge)(*Si)(*SiF)SiF + F₂(g) → (*Ge)(*Si)SiF₂ + *SiF₂. Each earlier step gave the lowest such product that a search found, whatever its barrier.", "molecules": ["F, fluorine atom"], "method": {"slab": "The slab was cut from the bulk crystal, with 7 atomic layers and an H-capped back. The lowest 2 layers and their H are held. For this record DFT relaxed all but the 32 held atoms of the slab's 82 (GeSi₅₅H₁₆F₁₀), in a periodic cell of 10.87 by 10.87 Å at 90° (1.18 nm²) that is 25 Å high.", "dft": "Plane-wave PAW DFT, with a cutoff of 570 eV (around which the plane waves fade out), a 2×2 mesh of k-points shifted from Γ by 0.5 and 0.5 of a step, Gaussian smearing of 0.01 eV and a dipole correction. Each gas is one molecule in a box, at the same cutoff. Structures were converged on r²SCAN+rVV10's own forces, to 0.03 eV/Å unless a doubt says otherwise, by our optimiser, in which a learned potential only chooses the next point. Each energy is then a single point with a search for lower electronic states, magnetic ones included. The values in HSE06-D3(BJ), rev-vdW-DF2 and RPBE are such single points on r²SCAN+rVV10's structures, and not those methods' own minima or saddles. RPBE has no dispersion term, so can put a state that dispersion binds, as it does a large adsorbed molecule, far too high.", "search": "Paths were searched with the potential PET-MAD (PET-MAD-S 1.6, learned from r²SCAN without spin), with D3(BJ) added. From 2 choices of reacting atoms it relaxed 111 poses with the bonds half made, tried to climb from 6 of them to saddles, and drove the bonds from 10 other starts, and found 12 paths, repeats included. The choices were of these sorts: at the reacting atom; at its neighbour. One of the lowest paths was then tried in DFT. A lower path, or another reaction altogether, may exist. Any barrier between the gas and the path's start wasn't searched for in DFT. Beside those counts, a second search from 23 new starts, with another learned potential, offered DFT no further path. Paths that begin after some other reaction were refused.", "clusters": "A value “on a cluster” is the slab's in HSE06-D3(BJ), plus the named method's less HSE06-D3(BJ)'s on H18FSi9, which is cut from each structure around the reacting atoms, with H on its 18 cut bonds. A gas is its own cluster. Those runs are the DFT code's, all-electron and scalar-relativistic, with the functionals in x2c-TZVPPall with added diffuse functions, and with no counterpoise correction. CCSD(T) is on restricted Hartree–Fock orbitals, with a frozen core and frozen natural orbitals, in x2c-TZVPPall, and MP2 adds the step to x2c-QZVPPall with diffuse functions, without extrapolating. Whatever the cluster leaves out, such as most of a molecule's binding by dispersion, stays the hybrid's. As a test of the cut, the change from r²SCAN+rVV10 to HSE06-D3(BJ) in the reaction energy differs by 0.05 eV between cluster and slab, or 2% of that value.", "zero_point_terms": "They are harmonic, from the vibrations of 6 atoms at and around the reacting bonds, with all the others held.", "warnings": "The optimiser's points go through the program's interface for dynamics, which can warn of a trajectory's energy whenever the search jumps to an unrelated structure. A real change of electronic state at a given structure shows against its single point, and is then listed as a doubt."}, "known_errors": ["For five abstractions of H from silanes and germane by H or Br atoms in the gas, whose measured activation energies are 0.03 to 0.22 eV, r²SCAN+rVV10 and HSE06-D3(BJ) gave no barrier, and CCSD(T) on r²SCAN+rVV10's paths was 67% too low, so all missed our mark. The highest step of one atom's removal didn't predict the measured activation energies of eight whole etches of Si and SiO₂, and missed our mark. Three of those, all by halogens or their atoms, had a stage for which no path to a stable product was found, and the other five were off by 0.8 eV on average (about 80%).", "In a random 44 steps with a whole barrier, a harder search from another seed moved that by a mean 0.04 eV (3%), and lowered no highest saddle by over 0.05 eV, but in two it found only a barrier 0.3 or 0.5 eV (5 or 48%) higher. Of eight with a partial or stray path, it lowered one by 1.05 eV (75% of those barriers' mean). Of 11 with no barrier, it gave a saddle in one. ", "Energies are electronic ones, extrapolated to no smearing, with no zero-point, thermal or entropy terms and no spin–orbit coupling. They hold for this slab and coverage, and the slab's size wasn't varied for this case.", "A surface that earlier steps prepared may not be in its lowest form. ", "Only this bond was searched, so the etchant may react more easily at another. "], "doubts": ["Semilocal DFT spreads an unpaired electron too widely, which usually lowers a radical's barriers, and can remove them.", "Some of these results are doubtful; see the notes after them."], "reacting_bonds": {"mechanism_searched": "A search for the cleavage of just this bond found no path from the whole etchant and surface. So this one asked only for the radical's binding to either of its atoms, and the equation tells what followed. A further try then did find a path for that cleavage, which has a record of its own.", "how_the_search_began": "at its neighbour", "bonds_to_form": ["Si41–F83"]}, "outcome": "No barrier was found along this path. DFT followed it downhill to the reacted state. It starts 0.21 eV below the reactants apart, with the gas's nearest atom 3.0 Å from one of the surface's.", "values": [{"quantity": "barrier from the path's start to its end", "definition": "No saddle was found, in r²SCAN+rVV10. The other methods didn't test that.", "eV": {"r²SCAN+rVV10": 0.0}}, {"quantity": "reaction energy", "definition": "The energy of the path's end less that of the reactants apart. It's negative where the step releases energy. The product is the minimum in which this path ends, and may not be the lowest.", "eV": {"r²SCAN+rVV10": -3.17, "CCSD(T) on a cluster": -2.89, "HSE06-D3(BJ)": -2.9, "rev-vdW-DF2": -3.36, "RPBE": -2.81, "ωB97M-V on a cluster": -3.0}, "agreement": "The slab's 3 methods with dispersion agree on the sign, and span 0.46 eV, or 15% of r²SCAN+rVV10's value. RPBE, without dispersion, has the same sign as r²SCAN+rVV10.", "zero_point_term_to_add_eV": {"r²SCAN+rVV10": 0.04}}], "states": {"about": "All of these are r²SCAN+rVV10's, unless a key names another method. An atom's number is its place in the cell, and a bonded neighbour is any atom within about 1.3 times the sum of the covalent radii, which at a saddle can be a mere contact. Energies count from the surface before the step, with any arriving gas far away. Bader's charges are left out where their basins were doubtful, and on a slab with covalent bonds between like atoms, where their signs can mislead. Löwdin's are on another scale, and are too positive by the electrons that their orbitals miss, as their mean shows. Atoms' moments are Hirshfeld's. A slab's gap and edges are those of the whole thin slab at its k-points, surface states and underside included, so they aren't the material's own. Those points omit Γ, so they can overstate even the slab's gap, and serve only to compare states. The dipole is the whole cell's, and is positive where its positive end is on top.", "in_order": [{"state": "the surface before the step", "is": "a minimum", "bonded_neighbours_Å": {"Si41": "Si49 2.34, Si37 2.35, Si50 2.35, Si34 2.37"}, "loewdin_charges_e": {"Si41": -0.11, "mean of all atoms": 0.04}, "gap_eV": {"r²SCAN+rVV10": 1.45, "HSE06-D3(BJ)": 1.9}, "band_edges_from_the_vacuum_eV": {"r²SCAN+rVV10": {"highest_filled": -6.7, "lowest_empty": -5.25}, "HSE06-D3(BJ)": {"highest_filled": -7.08, "lowest_empty": -5.18}}, "dipole_e_Å": -1.01}, {"state": "the arriving gas", "is": "an atom of F", "bonded_neighbours_Å": {"F83": "none"}, "loewdin_charges_e": {"F83": 0.0, "mean of all atoms": 0.0}, "moments_muB": {"molecule": 1.0, "F83": 1.0}}, {"state": "the path's start", "is": "no minimum, but the point from which DFT's free relaxation began, as the potential's search placed it", "energy_eV": -0.21, "lengths_Å": {"Si41–F83": 4.96}}, {"state": "the path's end", "is": "a minimum", "energy_eV": -3.17, "lengths_Å": {"Si41–F83": 1.65}, "bonded_neighbours_Å": {"Si41": "F83 1.65, Si49 2.37, Si50 2.38, Si34 2.39", "F83": "Si41 1.65"}, "loewdin_charges_e": {"Si41": 0.48, "F83": -0.48, "mean of all atoms": 0.05}, "moments_muB": {"cell": -1.0, "Si37": -0.4}, "gap_eV": {"r²SCAN+rVV10": 0.6, "HSE06-D3(BJ)": 0.92}, "dipole_e_Å": -1.12, "other_bonds_since_the_reactants": "Si37–Si41 parted"}]}, "structures": {"about": "Positions in Å of the reacting groups and the atoms that hold them, with the vacuum along +z. The minima and saddles are r²SCAN+rVV10's. The slab is periodic in its plane, so two bonded atoms may be printed a cell apart.", "the path's start": "Si34 2.73 8.18 12.45; Si37 5.40 5.41 12.31; Si41 4.15 6.80 13.74; Si49 2.60 5.61 15.05; Si50 5.96 7.68 14.97; F83 3.26 8.35 18.37", "the path's end": "Si34 2.72 8.16 12.45; Si37 5.43 5.42 12.30; Si41 3.81 7.28 14.39; Si49 2.42 5.55 15.21; Si50 6.08 7.60 15.02; F83 3.33 8.46 15.44"}, "notes_on_the_results": {"doubts": ["By the path's end, Si37–Si41 parted too. The search didn't ask for that, and the energies include it."]}, "run_times": ["r²SCAN+rVV10 relaxation, with the learned potential PET-MAD choosing the steps, 9 runs (80 to 83 atoms): 46 to 2,455 s each on 16 vCPUs (AMD EPYC, Intel Xeon).", "r²SCAN+rVV10 single point, with a search for lower electronic states, 13 runs (80 to 83 atoms): 64 to 2,064 s each on 16 vCPUs (AMD EPYC, AMD EPYC 9755, Intel Xeon).", "search for the lowest product with the learned potential PET-MAD and D3(BJ), 2 runs (82 to 83 atoms): 203 to 278 s each on 16 vCPUs (AMD EPYC).", "r²SCAN+rVV10 relaxation of a molecule in the DFT code, with the learned potential PET-MAD choosing the steps, 2 runs (1 to 2 atoms): 16 to 19 s each on 8 vCPUs (AMD EPYC).", "r²SCAN+rVV10 single point of a molecule in the DFT code, with a search for lower electronic states, 2 runs (1 to 2 atoms): 18 to 22 s each on 8 vCPUs (AMD EPYC).", "relaxations with the learned potential PET-MAD and D3(BJ) (82 atoms): 212 s on 8 vCPUs (AMD EPYC).", "search for the step's paths with the learned potential PET-MAD and D3(BJ), 2 runs (83 atoms): 518 to 2,564 s each on 16 vCPUs (AMD EPYC, Intel Xeon).", "starts for a second search with the learned potential PET-MAD and D3(BJ), 2 runs (83 atoms): 136 to 168 s each on 8 vCPUs (AMD EPYC).", "searches for saddles and their ends with a learned potential, and not DFT, 2 runs (83 atoms): 12 to 36 s each on one shared H100.", "r²SCAN+rVV10 search for saddles and their ends in the DFT code, with the learned potential PET-MAD choosing the steps, 2 runs (83 atoms): 1,636 to 8,283 s each on 16 vCPUs (Intel Xeon).", "rev-vdW-DF2 single point of a molecule in the DFT code, with a search for lower electronic states (1 atoms): 17 s on 8 vCPUs (AMD EPYC).", "RPBE single point of a molecule in the DFT code, with a search for lower electronic states (1 atoms): 8 s on 8 vCPUs (AMD EPYC).", "HSE06-D3(BJ) single point of a molecule in the DFT code, with a search for lower electronic states (1 atoms): 10 s on 8 vCPUs (AMD EPYC).", "rev-vdW-DF2 single point, with a search for lower electronic states, 3 runs (82 to 83 atoms): 44 to 208 s each on 16 vCPUs (AMD EPYC, AMD EPYC 9755, Intel Xeon).", "RPBE single point, with a search for lower electronic states, 3 runs (82 to 83 atoms): 44 to 153 s each on 16 vCPUs (AMD EPYC, Intel Xeon).", "HSE06-D3(BJ) single point, with a search for lower electronic states (82 atoms): 16 s on one H200.", "HSE06-D3(BJ) single point, with a search for lower electronic states, 2 runs (83 atoms): 17 to 18 s each on one H100.", "r²SCAN+rVV10 force constants by finite differences in the DFT code, 4 runs (82 to 83 atoms): 355 to 1,363 s each on 16 vCPUs (AMD EPYC, AMD EPYC 9755, Intel Xeon).", "r²SCAN+rVV10 force constants by finite differences in the DFT code (1 atoms): 24 s on 8 vCPUs (AMD EPYC).", "single points of a molecule or a capped cluster in HSE06-D3(BJ), ωB97M-V, r²SCAN+rVV10, in a triple-zeta basis, in the DFT code, 5 runs (1 to 28 atoms): 3 to 116 s each on 8 vCPUs (AMD EPYC, Intel Xeon).", "CCSD(T) of a molecule or a capped cluster in a triple-zeta basis, with MP2 in a quadruple-zeta one, in the DFT code, 3 runs (21 to 28 atoms): 261 to 614 s each on 32 vCPUs (AMD EPYC, Intel Xeon).", "CCSD(T) of a molecule or a capped cluster in a triple-zeta basis, with MP2 in a quadruple-zeta one, in the DFT code (1 atoms): 5 s on 8 vCPUs (AMD EPYC).", "search for open lines to the bond with the learned potential PET-MAD and D3(BJ) (83 atoms): 383 s on 16 vCPUs (Intel Xeon).", "r²SCAN+rVV10 search for a direct attack in the DFT code, with the learned potential PET-MAD choosing the steps, 5 runs (83 atoms): 1,392 to 5,198 s each on 16 vCPUs (AMD EPYC, Intel Xeon).", "first guesses at the step's saddles with the learned potential PET-MAD and D3(BJ) (83 atoms): 118 s on 16 vCPUs (Intel Xeon).", "relaxations with a learned potential, and not DFT (83 atoms): 21 s on one shared H100.", "checks of the proposed structures with the learned potential PET-MAD and D3(BJ) (83 atoms): 13 s on 8 vCPUs (Intel Xeon).", "search for an intact product with the learned potential PET-MAD and D3(BJ) (83 atoms): 392 s on 16 vCPUs (Intel Xeon).", "CCSD(T) of a molecule or a capped cluster in a triple-zeta basis, with MP2 in a quadruple-zeta one, in the DFT code (20 atoms): 118 s on 16 vCPUs (AMD EPYC)."]}